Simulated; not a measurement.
{"formula": "YRhPtSi2", "space_group": "P4/nmm", "property": "surface energy and work function", "of": {"face": "(1 0 0)", "termination": "YRhPtSi2, with YRhPtSi2 at 2.05 Å beneath it as cut"}, "method": {"name": "r²SCAN on a slab", "program": "dft", "known_error": "In our r²SCAN tests, work functions were 0.2 eV too low on average and up to 0.7 (37 faces of 16 crystals), and five elements' mean surface energies within 21% of measurement; compounds' are untested."}, "notes": ["The surface stress is rough: in our test on one face of a metal, it went from 0.8 to 1.9 N/m with the mesh and the thickness.", "The cut breaks 14.7 Y–Si (3.16 to 3.21 Å), 9.8 Y–Pt (3.13 Å), 4.9 Pt–Si (2.42 Å), 4.9 Rh–Rh (2.90 Å), 4.9 Rh–Si (2.41 Å) and 4.9 Y–Rh (3.23 Å) bonds per nm², for the two new faces together.", "The slab is bare and stoichiometric. A learned potential (PET-OMat) chose its cut and starting positions, from which r²SCAN relaxed it. A reconstruction may have been missed, and no other thickness was tried.", "The values leave out spin–orbit coupling."], "structure": {"origin_choice": 2, "cell": {"a": 4.107, "c": 9.921}, "sites": [["Y", "2c", 0.25, 0.25, 0.2517], ["Rh", "2a", 0.75, 0.25, 0], ["Pt", "2c", 0.25, 0.25, 0.6297], ["Si", "2b", 0.75, 0.25, 0.5], ["Si", "2c", 0.25, 0.25, 0.8736]], "relaxed_in": "r²SCAN", "starting_structure": "a guess, made by putting other elements into another crystal's structure, and relaxing or resizing it with learned potentials", "slab": {"atoms": 30, "thickness_A": 12.3, "surface_cell": {"a": 4.11, "b": 9.92, "gamma": 90.0}}}, "values": {"surface_energy_J_per_m2": 1.75, "work_function_eV": 4.28, "tensile_surface_stress_averaged_over_directions_N_per_m": 2.7, "outer_atoms_move_out_from_slab_middle_A": {"Y": -0.14, "Rh": -0.22, "Pt": 0.07, "Si": {"least": -0.02, "greatest": 0.21}}}, "ground_state": {"method": "r²SCAN", "program": "dft", "energy_above_hull_meV_per_atom": 0, "magnetic_order": "none"}, "run_times": {"this_property": ["The learned potential PET-OMat, first guess at the structure, which DFT may not use (10 atoms): 7 s on 4 vCPUs (AMD EPYC).", "The learned potential PET-OMat, screening and relaxations of candidate slabs, 3 runs (at most 112 atoms): from 28 s (1 face) to 3.9 min (13 faces) on 16 vCPUs (AMD EPYC), summing to 5.1 min.", "r²SCAN relaxation in a fixed cell, 4 runs (cell with vacuum): from 13 s (20 atoms, 81 k-points, 4 steps) to 89 s (50 atoms, 28 k-points, 6 steps) on 16 vCPUs, summing to 2.6 min.", "r²SCAN single point, 7 runs: from 7 s (10 atoms, 1,372 k-points) to 56 s (50 atoms, 50 k-points, cell with vacuum) on 16 vCPUs, summing to 3.1 min.", "Together these used 2.9 vCPU-hours.", "These runs were for 4 cuts of its faces together."]}}